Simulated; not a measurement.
{"formula": "Mg5ZnO6", "space_group": "C2/m", "property": "spin–orbit splittings at the band edges", "method": {"name": "r²SCAN with spin–orbit coupling", "program": "dft", "known_error": "In our tests on 11 semiconductors with no atom heavier than tellurium, r²SCAN's split-off energies were typically 5% under the measured ones (in Carrier and Wei, arXiv:cond-mat/0403409), while its gaps are usually too narrow, and its spin splittings have had only one test against measurement (Sakano et al., arXiv:1205.3005)."}, "notes": ["The bands, and so the gap, were made self-consistent with spin–orbit coupling, with no atom moved.", "The crystal has an inversion, which with time reversal keeps every level twofold, so no band's spins are split.", "Coordinates of k are in the reciprocal axes of the conventional cell.", "The remaining notes are on the crystal's structure and ground state.", "The gap in r²SCAN is typically 20 to 30% too narrow, by our tests."], "values": {"r²SCAN_gap_without_the_coupling_eV": 4.46, "r²SCAN_gap_with_the_coupling_eV": 4.46, "valence_top_at": "zone-boundary point k = (0, 1, 0)", "conduction_bottom_at": "Γ", "valence_spin_splitting_meV": 0, "valence_spin_splitting_coefficient_α_eV_Å": 0, "conduction_spin_splitting_meV": 0, "conduction_spin_splitting_coefficient_α_eV_Å": 0}, "structure": {"cell": {"a": 5.164, "b": 8.94, "c": 5.163, "beta": 109.51}, "sites": [["Mg", "2a", 0, 0, 0], ["Mg", "4g", 0, 0.3346, 0], ["Mg", "4h", 0, 0.1669, 0.5], ["Zn", "2d", 0, 0.5, 0.5], ["O", "4i", 0.2467, 0, 0.7535], ["O", "8j", 0.2472, 0.1687, 0.2479]], "relaxed_in": "r²SCAN", "starting_structure": "a calculated one from the Alexandria database"}, "ground_state": {"method": "r²SCAN", "program": "dft", "energy_above_hull_meV_per_atom": 15, "magnetic_order": "none"}, "notes_on_the_results": {"notes": ["Without the coupling, neither edge is a threefold level that lies clear of the other bands, so no split-off energy is given."]}, "run_times": {"this_property": ["r²SCAN+SOC single point with band energies (12 atoms, 84 k-points, with a search for the band edges): 55 s on 16 vCPUs (Intel Xeon)."]}}